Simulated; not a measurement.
{"formula": "Zn2Ge3O8", "space_group": "P4_332", "property": "pair of antisites", "of": {"defect": "Ge and Zn on each other's sites", "charge": 0}, "method": {"name": "r²SCAN supercell, relaxed in a fixed cell", "program": "dft", "known_error": "It wasn't checked against measurement; in seven tests a larger cell changed it by up to 0.34 eV, and may change it by more where the two atoms aren't neighbours or leave their sites."}, "notes": ["Two nearby atoms of unlike elements, from among Ge and Zn, were exchanged in a supercell of 104 atoms that repeats every 11.6 Å, and all atoms were relaxed in the fixed cell.", "Only the neutral defect was calculated, though in a crystal with a gap a charged one may cost less.", "The remaining notes are on the crystal's structure and ground state.", "The gap in r²SCAN is typically 20 to 30% too narrow, by our tests."], "structure": {"cell": {"a": 8.217}, "sites": [["Zn", "8c", 0.0026, 0.0026, 0.0026], ["Ge", "12d", 0.125, 0.3714, 0.8786], ["O", "8c", 0.3877, 0.3877, 0.3877], ["O", "24e", 0.0986, 0.1394, 0.3959]], "relaxed_in": "r²SCAN", "starting_structure": "a calculated one from the Materials Project"}, "values": {"energy_to_exchange_two_nearby_atoms_eV": 2.02}, "ground_state": {"method": "r²SCAN", "program": "dft", "energy_above_hull_meV_per_atom": 5, "magnetic_order": "none"}, "notes_on_the_results": {"notes": ["The cheapest pair is Ge–Zn (3.41 Å), whose exchange takes 2.02 eV.", "The mean distance to the atoms that were nearest to each site goes from 1.90 to 2.09 Å with Zn on Ge's site (6 O, which end at 1.91 to 2.33 Å) and from 1.96 to 1.78 Å with Ge on Zn's site (4 O).", "The crystal's gap in r²SCAN is 3.35 eV, and the swap leaves 10.0 electrons in it, about 0.6 eV above the valence band (from 0.3 to 1.1 eV in this cell). Further filled levels lie up to about 0.1 eV above the valence band.", "A learned potential (PET-OMat) gave DFT its first guesses, and found no other low minimum by pushing the atoms around this pair, leaving aside any in which it goes back. Also relaxed: Ge–Zn (3.35 Å), 0.10 eV higher; Ge–Zn (3.47 Å), 0.22 eV higher."]}, "run_times": {"this_property": ["The learned potential PET-OMat, relaxations of a supercell with an antisite pair (104 atoms, 3 defect positions): 80 s on 16 vCPUs (AMD EPYC).", "r²SCAN relaxation in a fixed cell, 4 runs (104 atoms, 2×2×2 k-mesh, 5 steps): 51 to 69 s each on 16 vCPUs (AMD EPYC), summing to 3.9 min.", "r²SCAN single point, 8 runs (104 atoms): from 57 s (2×2×2 k-mesh, spin-polarised) to 76 s (16 k-points) on 16 vCPUs (AMD EPYC), summing to 9.1 min.", "r²SCAN single point, 2 runs (52 atoms): 24 s (16 k-points) and 30 s (32 k-points) on 4 vCPUs (AMD EPYC).", "Together these used 3.9 vCPU-hours.", "Its runs, timed or not, include those on the perfect crystal."]}}